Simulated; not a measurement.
{"formula": "CuMg6CoO8", "space_group": "P4/mmm", "property": "band gap", "method": {"name": "HSE06, without phonons or spin–orbit coupling", "program": "dft", "known_error": "In our tests on 44 magnetic insulators of 3d metals, HSE06 missed the measured gap, mostly an edge of absorption, by 0.7 eV on average, and was usually too wide."}, "notes": ["HSE06 can hold up moments and open a false gap in a compound that is really a metal, as many with one d electron or a mixed valence are.", "The remaining notes are on the crystal's structure and ground state.", "r²SCAN binds monovalent Cu in oxides too weakly against divalent Cu and the metal, by about 0.1 eV for each Cu atom in our test against measurement. So it makes Cu₂O unstable against CuO and Cu, though the real one is stable.", "r²SCAN+U can choose the wrong magnetic order, or give one to a crystal that really has none."], "caution": "Some of these results are doubtful; see the notes after them.", "structure": {"cell": {"a": 4.223, "c": 8.385}, "sites": [["Cu", "1a", 0, 0, 0], ["Mg", "1b", 0, 0, 0.5], ["Mg", "1d", 0.5, 0.5, 0.5], ["Mg", "4i", 0, 0.5, 0.2475], ["Co", "1c", 0.5, 0.5, 0], ["O", "2e", 0, 0.5, 0.5], ["O", "2f", 0, 0.5, 0], ["O", "2g", 0, 0, 0.2493], ["O", "2h", 0.5, 0.5, 0.2525]], "relaxed_in": "r²SCAN+U (U = 2.3 eV on Co)", "starting_structure": "a calculated one from the Materials Project"}, "values": {"band_gap_eV": 0.96, "gap_type": null, "least_direct_gap_eV": null, "sizes_of_the_largest_moments_within_atomic_spheres_μB": {"Co": 2.6, "Cu": 0.77}}, "ground_state": {"method": "r²SCAN+U", "program": "dft", "energy_above_hull_meV_per_atom": 27, "band_gap_eV": 0.0, "magnetic_order": "ferrimagnetic"}, "notes_on_the_results": {"notes": ["Those differ slightly, which adds to the error of any difference between the runs, and can by itself fail a check.", "Whether the gap is direct is left open, since the calculated cell, of 32 atoms, is nearly 16 copies of a smaller one, whose bands it folds together.", "The structure was relaxed as a metal's, since r²SCAN+U leaves it no gap.", "The remaining notes are on the crystal's structure and ground state.", "Another structure of this formula, one from the Materials Project in space group P4/mmm too but with its atoms arranged differently, lies 6 meV per atom below the crystal.", "The crystal comes out as a metal with its U, which suits insulators: a U favours moments, and an order of charges or orbitals that would open a gap can be missed."]}, "run_times": {"this_property": ["HSE06 single point with band energies, 3 runs (32 atoms, 60 k-points, spin-polarised): from 4.6 min (bands at 15 k-points) to 6.1 min (bands at 5 k-points) on 32 vCPUs (Intel Xeon), summing to 16 min.", "PBEsol+U single point (32 atoms, 8 k-points, spin-polarised): 59 s on 4 vCPUs (Intel Xeon).", "PBEsol+U single point (32 atoms, 8 k-points, spin-polarised): 2.2 min on 16 vCPUs (Intel Xeon).", "PBEsol+U search for the lowest filling of the orbitals (32 atoms, 8 k-points, spin-polarised, light settings): 10 min on 4 vCPUs (Intel Xeon).", "PBEsol+U single point (32 atoms, 8 k-points, spin-polarised): 24 s on 4 vCPUs (Intel Xeon).", "Together these used 9.9 vCPU-hours."]}}